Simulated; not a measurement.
{"formula": "NaGaSeS", "space_group": "I2_12_12_1", "property": "effective masses", "method": {"name": "r²SCAN+rVV10 without spin–orbit coupling or phonons, as the bare bands' conductivity masses, averaged over each edge's carriers at 300 K", "program": "The DFT code and BoltzTraP2 26.3.1", "known_error": "In our tests against HSE06 with spin–orbit coupling, r²SCAN's mean masses were 8% off for the electrons of 12 semiconductors and 13% off for the holes of nine, which were mostly too light."}, "notes": ["A carrier's mass is the harmonic mean over directions.", "The distance to the next band is the least at one k-point, among the states within 0.1 eV of the edge.", "The remaining notes are on the crystal's structure and ground state.", "The gap in r²SCAN+rVV10 is typically 20 to 30% too narrow, by our tests."], "values": {"electron_mass_mₑ": 0.27, "electron_masses_by_direction_mₑ": {"along a": 0.26, "along b": 0.28, "along c": 0.28}, "electron_density_of_states_mass_mₑ": 0.27, "effective_density_of_conduction_states_at_300_K_per_cm3": 3.4e+18, "conduction_bottom_at": "Γ", "distance_to_the_next_conduction_band_eV": 1.15, "hole_mass_mₑ": 0.71, "hole_masses_by_direction_mₑ": {"along c": 0.41, "along a": 1.1, "along b": 1.2}, "hole_density_of_states_mass_mₑ": 0.74, "effective_density_of_valence_states_at_300_K_per_cm3": 1.6e+19, "valence_top_at": "Γ", "distance_to_the_next_valence_band_eV": 0.47}, "structure": {"cell": {"a": 6.406, "b": 6.558, "c": 9.104}, "sites": [["Na", "4c", 0, 0.25, 0.0983], ["Ga", "4c", 0, 0.25, 0.6198], ["Se", "4a", 0.7006, 0, 0.25], ["S", "4b", 0.25, 0.9333, 0]], "relaxed_in": "r²SCAN+rVV10", "starting_structure": "a calculated one from the Open Quantum Materials Database"}, "ground_state": {"method": "r²SCAN+rVV10", "program": "dft", "energy_above_hull_meV_per_atom": 7, "magnetic_order": "none"}, "run_times": {"this_property": ["r²SCAN+rVV10 single point with band energies, 2 runs (8 atoms, 48 k-points): 14 s (bands at 67 k-points) and 16 s (bands at 58 k-points) on 4 vCPUs (AMD EPYC).", "r²SCAN+rVV10 single point with band energies, 4 runs (8 atoms, 48 k-points): from 8 s (bands at 118 k-points) to 19 s (bands at 320 k-points) on 16 vCPUs (AMD EPYC), summing to 52 s.", "BoltzTraP2, band interpolation and Boltzmann transport (8 atoms, 2 bands, 367 irreducible k-points): 12 s on 4 vCPUs (Intel Xeon).", "Together these used 17 vCPU-minutes."]}}